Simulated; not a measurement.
{"formula": "FrNiCl3", "space_group": "P6_3/mmc", "property": "relaxed structure and formation energy", "method": {"name": "r²SCAN+U+rVV10 (U = 2.4 eV on Ni)", "program": "dft", "known_error": "On oxides and halides with a U in our tests, it missed measured formation enthalpies by 0.03 eV per atom and volumes by 2% on average."}, "notes": ["DFT took every step of the relaxation. No distortion of lower symmetry was looked for, except any that an order of spins or orbitals brings, so the crystal may be unstable against one.", "The values with spin–orbit coupling rest on a further run, with no atom moved and the spins started along c. All the others leave it out.", "The hull is built from a list of measured and predicted phases of these elements, in the same method. Most of those were relaxed by a learned potential and then loosely by DFT, which in a few left the potential's cell as it was.", "The energies of the metals with a U, and of O₂, F₂ and Cl₂, each have a shift that is fitted to measured formation enthalpies.", "The formation energy is relative to bcc Fr (a calculated form, as the solid has never been made), Ni's fitted energy and Cl₂'s fitted energy.", "Nearly all the compounds of Fr from which the hull is built are copies of like elements' compounds, so a missing competing phase is likelier than usual.", "Francium has no stable isotope, so this crystal is radioactive.", "Its gap is called direct or indirect in the zone of the magnetic cell, which is twice as large as the crystal's primitive cell and folds its bands.", "In our tests on five chlorides and bromides, the gap in r²SCAN with a U was up to 1.5 eV too narrow.", "r²SCAN+U+rVV10 can choose the wrong magnetic order, or give one to a crystal that really has none."], "structure": {"cell": {"a": 7.231, "c": 5.932}, "sites": [["Fr", "2c", "1/3", "2/3", 0.25], ["Ni", "2a", 0, 0, 0], ["Cl", "6h", 0.8476, 0.6952, 0.25]], "relaxed_in": "r²SCAN+U+rVV10 (U = 2.4 eV on Ni)", "before_relaxation": {"source": "a guess, made by putting other elements into another crystal's structure, with its cell estimated from like compounds, by learned potentials and a fit to DFT's volumes", "space_group": "P6_3/mmc", "cell": {"a": 7.303, "c": 5.994}, "sites": [["Fr", "2c", "1/3", "2/3", 0.25], ["Ni", "2a", 0, 0, 0], ["Cl", "6h", 0.8484, 0.6968, 0.25]]}}, "values": {"formation_energy_eV_per_atom": -1.585, "energy_above_hull_meV_per_atom": 0, "band_gap_eV": 3.42, "gap_is_direct": true, "least_direct_gap_eV": 3.42, "density_g_per_cm3": 4.8, "volume_Å3_per_atom": 26.86, "magnetic_order": "antiferromagnetic", "kind_of_order_is_decided_in_this_method": true, "net_moment_μB_per_formula_unit": 0.0, "formation_energy_with_spin_orbit_eV_per_atom": -1.584, "band_gap_with_spin_orbit_eV": 3.37, "dimensions_of_bonding": 3, "is_polar": false, "nearest_neighbours_Å": {"Ni–Cl": 2.42, "Fr–Cl": 3.62}, "neighbours": {"Fr": "12 Cl (6 at 3.62 and 6 at 3.73 Å) [FrCl₁₂ anticuboctahedron]", "Ni": "6 Cl at 2.42 Å [NiCl₆ octahedron, angles 86 to 94°]", "Cl": "2 Ni at 2.42 Å (76° apart) and 4 Fr (2 at 3.62 and 2 at 3.73 Å)"}, "shortest_distances_of_other_pairs_Å": {"Ni–Ni": 2.97}, "lowest_mixture_of_other_formulas": [{"formula": "Fr2NiCl4", "space_group": "I4/mmm", "share_of_atoms": 0.6, "formation_energy_eV_per_atom": -1.722, "structure_is_by_analogy": true}, {"formula": "FrNi4Cl9", "space_group": "I4_1/a", "share_of_atoms": 0.4, "formation_energy_eV_per_atom": -1.219, "structure_is_by_analogy": true}], "energy_above_that_mixture_meV_per_atom": -64}, "notes_on_the_results": {"notes": ["Through its 6 Cl, Ni shares faces with 2 Ni. That count leaves out Fr.", "Another structure of this formula, one built by analogy with a form of CsMnCl₃, in space group R-3m, lies 24 meV per atom above the crystal.", "The relaxed crystal is itself among the listed phases, one built by analogy with a form of CsNiCl₃.", "Occupations of the d shells' natural orbitals, out of 1 for each spin, with U = 2.4 eV on Ni: Ni, majority 1.00 × 5 and minority 1.00 × 3, 0.17 × 2."]}, "run_times": {"relaxation_and_ground_state": ["r²SCAN+U+rVV10 single point, 6 runs: from 19 s (10 atoms, 4×4×4 k-mesh, light settings) to 82 s (10 atoms, 4×4×4 k-mesh, spin-polarised) on 4 vCPUs (Intel Xeon), summing to 5.3 min.", "r²SCAN+U+rVV10 single point, 5 runs (spin-polarised): from 19 s to 59 s (both of those: 20 atoms, 32 k-points, light settings) on 16 vCPUs (Intel Xeon), summing to 2.9 min.", "r²SCAN+U+rVV10 relaxation (10 atoms, 4×4×4 k-mesh, spin-polarised, 4 steps): 39 s on 16 vCPUs (Intel Xeon).", "r²SCAN+U+rVV10 single point with band energies, 3 runs (20 atoms, spin-polarised): from 31 s (12 k-points, bands at 10 k-points) to 2.3 min (126 k-points, bands at 58 k-points) on 16 vCPUs (Intel Xeon), summing to 3.6 min.", "r²SCAN+U+rVV10+SOC single point with band energies (20 atoms, 12 k-points, bands at 10 k-points): 6.0 min on 16 vCPUs (Intel Xeon).", "Together these used 3.9 vCPU-hours."]}}